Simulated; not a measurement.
{"material": "P4/mmm MnPt(110) on Pm-3m MgPd(110)", "family": "joints between two conductors", "design": {"substrate": "MgPd", "film": "MnPt", "fit": 1}, "method": "One abrupt interface between two stoichiometric slabs in vacuum, at 0 K, with the film strained to the substrate. Indices are on the axes of each space group's standard setting. Each crystal was relaxed beforehand in r²SCAN+rVV10 in VASP. The learned potential PET-MAD ranked its faces and endings, and with D3 chose the arrangement, and but for magnetic metals and some other magnets set the film's thinning and inner displacements and each slab's far face, which DFT holds as they are. r²SCAN+rVV10 in our DFT code (PAW, 480 eV, dipole correction) relaxed up to 6 Å on each side of the interface, and the same atoms of each slab alone, for up to three pairs of endings. The values are those of the pair with the highest work of separation less the cost of its two cuts, which is the potential's less what the bare slabs gain in DFT.", "check_against_measurements": {"summary": "The works were compared with published values for 30 pairs. The 6 pairs of solid elements, whose values rest on estimated surface energies, were 0.27 J/m² off (root mean square), but the 24 of a metal on a carbide, nitride or boride, mostly measured as liquid drops and then raised by 28% (the median by which the solid metals' calculated surface energies exceed their liquids' measured surface tensions), were 1.3 J/m² too high on average, and their differences hardly beat predicting none (1.15 against 1.26 J/m²). The work functions of 41 faces, nearly all of elements, were 0.31 eV off, and 0.11 eV too low on average. Works between other compounds, and the distance, are unchecked. About a fifth of the library was added after this comparison: most of its magnets, ordered alloys and semimetals, every crystal of over 24 atoms, and those with Pr, Nd or a noble gas.", "properties": {"work of separation": {"bar": "missed, with an error in a change of 1.18 J/m², against a bar of 0.45 and 1.44 for predicting no change", "least_change_taken_as_resolved": "1.45 J/m²"}, "contact potential": {"bar": "missed, with an error in a change of 0.41 eV, against a bar of 0.30 and 0.82 for predicting no change", "least_change_taken_as_resolved": "0.45 eV"}}}, "warnings": ["r²SCAN often makes a magnetic metal's moments too large, as it may MnPt's.", "Nothing tests how far the two crystals would react in time, or whether this interface could be grown. Other faces, endings or oxygen contents can give very different values."], "substrate": {"formula": "MgPd", "space_group": "Pm-3m", "lattice_lengths_A": [3.142, 3.142, 3.142], "face": "(110)", "cells_in_the_ending": 1, "outer_planes_before_relaxing": "MgPd, MgPd at 2.2 Å", "on_the_relaxed_bare_face": "each element's outermost atom lies at a depth of 0.0 Å for Mg and 0.3 Å for Pd", "bare_work_function_eV": 4.16}, "film": {"formula": "MnPt", "space_group": "P4/mmm", "lattice_lengths_A": [2.826, 2.826, 3.649], "face": "(110)", "cells_in_the_ending": 1, "outer_planes_before_relaxing": "MnPt, MnPt at 2.0 Å", "on_the_relaxed_bare_face": "each element's outermost atom lies at a depth of 0.0 Å for Mn and 0.2 Å for Pt", "note": "The lattice lengths are the unstrained crystal's, and the bare levels the strained film's.", "bare_work_function_eV": 4.69}, "fit": "6 cells of MnPt(110) on 6 of MgPd(110), with [1-10] along [1-12], in 83.8 Å² and 144 atoms; the film is strained by −0.6% and −3.7% in the plane and +2.3% along its normal", "values": {"work_of_separation_J_per_m2": 2.9, "shortest_distance_across_A": 2.56, "contact_potential_eV": 0.53}, "standard_errors": {}, "definitions": {"work_of_separation_J_per_m2": "The energy to part the interface into two relaxed slabs, with the film still strained.", "shortest_distance_across_A": "The shortest distance between an atom of the substrate and one of the film.", "contact_potential_eV": "The film's work function less the substrate's, on the bare faces that join."}, "search": ["the learned potential PET-MAD, with D3's dispersion, relaxed 32 placings, and has a work of separation of 3.32 J/m² for this one", "MgPd ends, before relaxing and in one cell of its face, in MgPd, MgPd at 2.2 Å", "MnPt ends, before relaxing and in one cell of its face, in MnPt, MnPt at 2.0 Å", "MnPt's (110) is (100) on the fcc-like axes that are often used for it", "the potential has no spin, and was given V in place of Mn", "in the search, magnetic MnPt kept its bulk's structure throughout"], "other_endings": [], "bonding": "shortest distance across 2.56 Å (Mn–Pd, the film's atom first); contacts within 1.17 times their covalent radii and 0.7 Å of both atoms' shortest: Mn–Pd 7.2 per nm² at 2.56–2.83 Å, Pt–Mg 9.5 per nm² at 2.58–2.95 Å, Mn–Mg 10.7 per nm² at 2.67–3.22 Å, Pt–Pd 9.5 per nm² at 2.70–3.21 Å", "magnetism": ["bulk MnPt is antiferromagnetic, with 4.0 µB on Mn, which came lowest from 6 collinear starts in VASP's r²SCAN before it was relaxed, by 72 meV for each magnetic atom; longer and non-collinear orders weren't tried, and the real crystal's may differ", "in our DFT code's spheres, which differ from VASP's, its magnetic atoms nearest the interface have 4.0 to 4.2 µB on Mn, against 4.2 µB on Mn at the bare face; inside the slab they have 4.0 µB on Mn", "MnPt's cells are counted as magnetic ones, and its slab's moments needn't cancel", "with spins started as in the bulk, the joined cell has 0.3 µB, and its parts −0.1"], "moments_of_the_structures_atoms_bohr_magnetons": [-0.0, 0.0, -0.0, 0.0, -0.0, -0.0, -0.0, -0.0, -0.0, -0.0, -0.01, 0.06, -0.0, -0.0, -0.0, -0.0, -0.0, 0.0, 0.0, 0.0, -0.0, -0.01, -0.01, 0.06, -0.0, -0.0, -0.0, -0.0, -0.0, 0.0, -0.0, -0.0, -0.0, -0.0, -0.02, 0.06, -0.0, -0.0, -0.0, -0.0, -0.0, -0.0, -0.0, -0.0, -0.0, -0.01, 0.01, 0.05, -0.0, 0.0, -0.0, -0.0, -0.0, -0.0, -0.0, 0.0, -0.01, 0.01, -0.02, 0.07, -0.0, 0.0, -0.0, -0.0, 0.0, -0.0, -0.0, -0.0, -0.0, 0.01, -0.01, 0.04, -0.07, -4.17, 3.99, 0.03, -0.04, -3.97, 3.96, 0.04, -0.03, -3.92, 4.06, 0.1, -0.07, -4.17, 3.99, 0.03, -0.04, -3.97, 3.96, 0.04, -0.01, -3.93, 3.96, 0.1, -0.07, -4.17, 3.99, 0.03, -0.04, -3.97, 3.96, 0.04, -0.02, -3.93, 4.16, 0.1, -0.07, -4.17, 3.99, 0.03, -0.04, -3.97, 3.97, 0.04, -0.0, -3.93, 4.05, 0.1, -0.07, -4.17, 3.99, 0.03, -0.04, -3.97, 3.96, 0.03, -0.01, -3.93, 4.04, 0.1, -0.07, -4.17, 3.99, 0.02, -0.04, -3.97, 3.96, 0.04, -0.02, -3.91, 3.97, 0.11], "structure": {"cell_A": [[6.284, 4.444, 0.0], [-6.284, 8.887, 0.0], [0.0, 0.0, 38.4]], "symbols": "Mg Pd Mg Pd Mg Pd Mg Pd Mg Pd Mg Pd Mg Pd Mg Pd Mg Pd Mg Pd Mg Pd Mg Pd Mg Pd Mg Pd Mg Pd Mg Pd Mg Pd Mg Pd Mg Pd Mg Pd Mg Pd Mg Pd Mg Pd Mg Pd Mg Pd Mg Pd Mg Pd Mg Pd Mg Pd Mg Pd Mg Pd Mg Pd Mg Pd Mg Pd Mg Pd Mg Pd Pt Mn Mn Pt Pt Mn Mn Pt Pt Mn Mn Pt Pt Mn Mn Pt Pt Mn Mn Pt Pt Mn Mn Pt Pt Mn Mn Pt Pt Mn Mn Pt Pt Mn Mn Pt Pt Mn Mn Pt Pt Mn Mn Pt Pt Mn Mn Pt Pt Mn Mn Pt Pt Mn Mn Pt Pt Mn Mn Pt Pt Mn Mn Pt Pt Mn Mn Pt Pt Mn Mn Pt", "substrate_atoms": 72, "positions_from_the_learned_potential_A": [[-3.14, 6.67, 7.34], [-1.57, 4.44, 7.57], [3.14, 8.89, 9.66], [-1.57, 6.66, 9.63], [-3.14, 6.67, 11.85], [-1.57, 4.44, 11.85], [3.1, 8.88, 14.04], [-1.6, 6.65, 14.06], [-3.15, 6.65, 16.35], [-1.62, 4.42, 16.17], [2.99, 8.79, 18.39], [-1.57, 6.41, 18.63], [3.14, 2.22, 7.34], [-1.57, 8.89, 7.57], [-3.14, 8.89, 9.66], [-1.57, 11.11, 9.63], [-3.14, 11.11, 11.85], [-1.57, 8.89, 11.85], [-3.15, 8.88, 14.06], [-1.56, 11.1, 14.07], [-3.12, 11.12, 16.32], [-1.61, 8.87, 16.26], [-3.17, 8.89, 18.56], [-1.48, 11.27, 18.49], [-0.0, 2.22, 7.34], [-4.71, 8.89, 7.57], [0.0, 13.33, 9.66], [1.57, 2.22, 9.63], [0.0, 2.22, 11.85], [-4.71, 8.89, 11.85], [-6.26, 8.89, 14.05], [1.6, 2.24, 14.05], [0.04, 2.22, 16.24], [-4.68, 8.91, 16.28], [0.15, 0.15, 18.55], [1.62, 2.42, 18.56], [-0.0, 6.67, 7.34], [1.57, 4.44, 7.57], [0.0, 4.44, 9.66], [1.57, 6.66, 9.63], [0.0, 6.67, 11.85], [1.57, 4.44, 11.85], [-0.0, 4.44, 14.03], [1.56, 6.67, 14.04], [-0.04, 6.66, 16.25], [1.64, 4.46, 16.15], [0.04, 4.42, 18.18], [1.58, 6.54, 18.45], [-0.0, 11.11, 7.34], [1.57, 8.89, 7.57], [0.0, 8.89, 9.66], [1.57, 11.11, 9.63], [-0.0, 11.11, 11.85], [1.57, 8.89, 11.85], [-0.03, 8.88, 14.04], [1.57, 11.11, 14.07], [0.0, 11.11, 16.29], [1.49, 8.88, 16.24], [-0.21, 8.73, 18.53], [1.47, 10.93, 18.5], [3.14, 6.67, 7.34], [4.71, 4.44, 7.57], [3.14, 4.44, 9.66], [4.71, 6.66, 9.63], [3.14, 6.67, 11.85], [4.71, 4.44, 11.85], [3.18, 4.44, 14.03], [-1.56, 2.22, 14.04], [3.14, 6.67, 16.22], [4.79, 4.45, 16.24], [3.29, 4.55, 18.41], [-1.6, 2.36, 18.41], [4.1, 5.18, 31.06], [0.43, 0.37, 31.06], [5.15, 3.7, 29.02], [-0.62, 1.85, 29.02], [4.1, 5.18, 26.97], [0.43, 0.37, 26.97], [5.15, 3.7, 24.93], [-0.62, 1.85, 24.93], [4.1, 5.18, 22.88], [0.43, 0.37, 22.88], [5.15, 3.7, 20.84], [-0.62, 1.85, 20.84], [0.96, 2.96, 31.06], [3.57, 2.59, 31.06], [2.0, 1.48, 29.02], [2.53, 4.07, 29.02], [0.96, 2.96, 26.97], [3.57, 2.59, 26.97], [2.0, 1.48, 24.93], [2.53, 4.07, 24.93], [0.96, 2.96, 22.88], [3.57, 2.59, 22.88], [2.0, 1.48, 20.84], [2.53, 4.07, 20.84], [2.0, 8.15, 31.06], [-1.66, 3.33, 31.06], [3.05, 6.67, 29.02], [-2.71, 4.81, 29.02], [2.0, 8.15, 26.97], [-1.66, 3.33, 26.97], [3.05, 6.67, 24.93], [-2.71, 4.81, 24.93], [2.0, 8.15, 22.88], [-1.66, 3.33, 22.88], [3.05, 6.67, 20.84], [-2.71, 4.81, 20.84], [-1.14, 5.93, 31.06], [1.48, 5.56, 31.06], [-0.09, 4.44, 29.02], [0.43, 7.04, 29.02], [-1.14, 5.93, 26.97], [1.48, 5.56, 26.97], [-0.09, 4.44, 24.93], [0.43, 7.04, 24.93], [-1.14, 5.93, 22.88], [1.48, 5.56, 22.88], [-0.09, 4.44, 20.84], [0.43, 7.04, 20.84], [-0.09, 11.11, 31.06], [-3.76, 6.3, 31.06], [0.96, 9.63, 29.02], [-4.8, 7.78, 29.02], [-0.09, 11.11, 26.97], [-3.76, 6.3, 26.97], [0.96, 9.63, 24.93], [-4.8, 7.78, 24.93], [-0.09, 11.11, 22.88], [-3.76, 6.3, 22.88], [0.96, 9.63, 20.84], [-4.8, 7.78, 20.84], [-3.23, 8.89, 31.06], [-0.62, 8.52, 31.06], [-2.19, 7.41, 29.02], [-1.66, 10.0, 29.02], [-3.23, 8.89, 26.97], [-0.62, 8.52, 26.97], [-2.19, 7.41, 24.93], [-1.66, 10.0, 24.93], [-3.23, 8.89, 22.88], [-0.62, 8.52, 22.88], [-2.19, 7.41, 20.84], [-1.66, 10.0, 20.84]], "relaxed_positions_A": [[-3.14, 6.67, 7.34], [-1.57, 4.44, 7.57], [3.14, 8.89, 9.66], [-1.57, 6.66, 9.63], [-3.14, 6.67, 11.85], [-1.57, 4.44, 11.85], [3.11, 8.88, 14.06], [-1.6, 6.65, 14.07], [-3.15, 6.65, 16.38], [-1.62, 4.42, 16.22], [3.0, 8.8, 18.47], [-1.56, 6.41, 18.64], [3.14, 2.22, 7.34], [-1.57, 8.89, 7.57], [-3.14, 8.89, 9.66], [-1.57, 11.11, 9.63], [-3.14, 11.11, 11.85], [-1.57, 8.89, 11.85], [-3.15, 8.88, 14.09], [-1.57, 11.1, 14.08], [-3.12, 11.12, 16.35], [-1.61, 8.88, 16.31], [-3.16, 8.88, 18.66], [-1.5, 11.2, 18.49], [-0.0, 2.22, 7.34], [-4.71, 8.89, 7.57], [0.0, 13.33, 9.66], [1.57, 2.22, 9.63], [0.0, 2.22, 11.85], [-4.71, 8.89, 11.85], [-6.26, 8.89, 14.07], [1.6, 2.24, 14.06], [0.04, 2.22, 16.27], [-4.68, 8.9, 16.32], [0.14, 0.13, 18.62], [1.61, 2.4, 18.57], [-0.0, 6.67, 7.34], [1.57, 4.44, 7.57], [0.0, 4.44, 9.66], [1.57, 6.66, 9.63], [0.0, 6.67, 11.85], [1.57, 4.44, 11.85], [-0.0, 4.44, 14.06], [1.55, 6.66, 14.05], [-0.05, 6.66, 16.28], [1.63, 4.46, 16.2], [0.04, 4.42, 18.29], [1.54, 6.57, 18.42], [-0.0, 11.11, 7.34], [1.57, 8.89, 7.57], [0.0, 8.89, 9.66], [1.57, 11.11, 9.63], [0.0, 11.11, 11.85], [1.57, 8.89, 11.85], [-0.03, 8.88, 14.07], [1.57, 11.11, 14.09], [0.0, 11.11, 16.31], [1.49, 8.87, 16.27], [-0.18, 8.74, 18.6], [1.47, 10.99, 18.5], [3.14, 6.67, 7.34], [4.71, 4.44, 7.57], [3.14, 4.44, 9.66], [4.71, 6.66, 9.63], [3.14, 6.67, 11.85], [4.71, 4.44, 11.85], [3.18, 4.45, 14.05], [-1.55, 2.22, 14.05], [3.14, 6.66, 16.24], [4.78, 4.45, 16.27], [3.27, 4.53, 18.48], [-1.56, 2.33, 18.41], [4.1, 5.18, 31.08], [0.43, 0.37, 31.08], [5.15, 3.7, 29.04], [-0.61, 1.85, 29.04], [4.1, 5.18, 26.99], [0.43, 0.37, 26.99], [5.14, 3.7, 24.94], [-0.62, 1.84, 24.96], [4.1, 5.18, 22.89], [0.43, 0.36, 22.89], [5.07, 3.63, 20.85], [-0.55, 1.8, 20.86], [0.96, 2.96, 31.08], [3.58, 2.59, 31.08], [2.01, 1.48, 29.04], [2.53, 4.07, 29.04], [0.96, 2.96, 26.99], [3.58, 2.59, 26.99], [2.0, 1.48, 24.96], [2.53, 4.07, 24.95], [0.94, 2.95, 22.96], [3.57, 2.59, 22.89], [2.06, 1.48, 20.91], [2.47, 4.06, 20.9], [2.01, 8.14, 31.08], [-1.66, 3.33, 31.08], [3.05, 6.66, 29.04], [-2.71, 4.81, 29.04], [2.01, 8.14, 26.99], [-1.66, 3.33, 26.99], [3.05, 6.66, 24.94], [-2.71, 4.8, 24.96], [2.01, 8.13, 22.9], [-1.67, 3.31, 22.88], [3.07, 6.66, 20.7], [-2.67, 4.83, 20.94], [-1.14, 5.92, 31.08], [1.48, 5.55, 31.08], [-0.09, 4.44, 29.04], [0.43, 7.03, 29.04], [-1.14, 5.92, 26.99], [1.48, 5.55, 26.99], [-0.09, 4.44, 24.96], [0.45, 7.04, 24.96], [-1.12, 5.93, 22.97], [1.49, 5.56, 22.87], [-0.11, 4.44, 20.95], [0.39, 7.07, 20.85], [-0.09, 11.11, 31.08], [-3.76, 6.29, 31.08], [0.96, 9.62, 29.04], [-4.8, 7.77, 29.04], [-0.09, 11.11, 26.99], [-3.76, 6.29, 26.99], [0.96, 9.62, 24.94], [-4.81, 7.77, 24.97], [-0.09, 11.11, 22.92], [-3.76, 6.3, 22.91], [1.04, 9.69, 20.86], [-4.82, 7.85, 20.88], [-3.23, 8.88, 31.08], [-0.61, 8.51, 31.08], [-2.18, 7.4, 29.04], [-1.66, 9.99, 29.04], [-3.23, 8.88, 26.99], [-0.61, 8.51, 26.99], [-2.18, 7.4, 24.96], [-1.66, 10.0, 24.96], [-3.23, 8.89, 22.96], [-0.6, 8.51, 22.89], [-2.23, 7.4, 20.92], [-1.64, 9.91, 20.87]], "largest_force_eV_per_A": 0.055}, "run_times": ["structure search with the learned potential PET-MAD and D3 (144 atoms): 172 s on 16 vCPUs (AMD EPYC).", "r²SCAN+rVV10 relaxation of a slab in our DFT code, 3 runs (72 to 144 atoms): 73 to 1,241 s each on 16 vCPUs (AMD EPYC).", "r²SCAN+rVV10 single point of a slab in our DFT code (144 atoms): 367 s on 60 vCPUs (AMD EPYC).", "r²SCAN+rVV10 single point of a slab in our DFT code, 2 runs (72 atoms): 112 to 244 s each on 16 vCPUs (AMD EPYC, Intel Xeon)."]}